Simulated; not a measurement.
{"formula": "Ag3HBr4", "space_group": "P2_1", "property": "refractive index and optical absorption", "method": {"name": "r²SCAN+rVV10 by independent particles, moved to HSE06's gap, without excitons, local fields, phonons or spin–orbit coupling", "program": "dft", "known_error": "In our tests on 54 crystals with direct gaps over 1.2 eV, it missed the refractive index measured below the gap by 3% on average, while Abbe numbers were about a quarter too high, and absorption near the edge was often only half the measured."}, "notes": ["The onsets share the error of HSE06's gap. In our tests on 80 compounds of Cu or Ag, HSE06 missed the measured gap by 0.35 eV on average, and was usually too narrow.", "The remaining notes are on the crystal's structure and ground state.", "r²SCAN+rVV10 puts Cu's and Ag's filled d levels too high, so such a compound's gap is typically 1 to 2 eV too narrow, and can close."], "caution": "The crystal's structure or ground state is in some doubt; see the notes after the results.", "structure": {"cell": {"a": 7.026, "b": 7.239, "c": 7.633, "beta": 93.42}, "sites": [["Ag", "2a", 0.1967, 0.0396, 0.4633], ["Ag", "2a", 0.2083, 0.5584, 0.446], ["Ag", "2a", 0.1604, 0.5, 1.0577], ["H", "2a", 0.4359, 0.259, 0.865], ["Br", "2a", 0.0639, 0.8161, 0.1882], ["Br", "2a", 0.0722, 0.7915, 0.6996], ["Br", "2a", 0.4382, 0.2406, 1.0596], ["Br", "2a", 0.4442, 0.2939, 0.5871]], "relaxed_in": "r²SCAN+rVV10", "starting_structure": "a calculated one from the Alexandria database"}, "values": {"refractive_index_at_long_wavelengths": 2.1, "electronic_permittivity": 4.39, "refractive_index_at_589_nm": 2.19, "refractive_index_at_589_nm_by_polarisation": {"at 9° from a": 2.11, "along b": 2.21, "nearly perpendicular to the ab plane": 2.24}, "birefringence_at_long_wavelengths": 0.105, "birefringence_at_589_nm": 0.126, "abbe_number": null, "onset_of_direct_absorption_at_1_per_μm_eV": 2.76, "onset_above_band_gap_eV": 0.45, "onset_of_direct_absorption_at_10_per_μm_eV": 4.06, "direct_absorption_at_589_nm_per_μm": 0, "efficiency_of_an_ideal_solar_cell_0.5_μm_thick_by_direct_absorption_percent": 7.5}, "ground_state": {"method": "r²SCAN+rVV10", "program": "dft", "energy_above_hull_meV_per_atom": 58, "magnetic_order": "none"}, "notes_on_the_results": {"notes": ["Every transition is moved up by 0.77 eV, which makes the least direct gap 2.50 eV, as in HSE06. The band gap in HSE06 is 2.31 eV, and without phonons nothing is absorbed between the two.", "The transition across r²SCAN+rVV10's least direct gap, at Γ, is weak: its Kane energy 2|p|²/m is 0.02 eV, as a mean over polarisations. The first transition at that point whose mean Kane energy is 1 eV or more lies 0.51 eV higher.", "Some polarisation reaches 1 per μm at 2.57 eV, and at 3.09 eV all of them do, a spread of 0.53 eV. The first polarisation lies at 5° from c and the last along b, 90° apart.", "Up to 10 eV, the mean ε₂, smoothed by 0.1 eV, has a peak of 5.1 at 8.2 eV.", "The mean index rises by 0.0994 from 656 to 486 nm, for an Abbe number of 12.0, which doesn't count, since the crystal absorbs at or near those wavelengths.", "Sunlight (AM1.5G) offers 8.8 mA/cm² above the band gap of 2.31 eV, of which a film 500 nm thick on a mirror, with no reflection at its front, absorbs 4.1 by direct transitions. With only the radiative loss of a perfect absorber with that gap, a film's efficiency would be 7.5%.", "The remaining notes are on the crystal's structure and ground state.", "The crystal's relaxation moved far from the starting structure."]}, "run_times": {"this_property": ["HSE06 single point with band energies (16 atoms, 36 k-points, bands at 5 k-points): 56 s on 16 vCPUs (Intel Xeon).", "r²SCAN+rVV10 single point with independent-particle optics (16 atoms, 48 k-points, 158 bands, k·p interpolation between the k-points): 3.5 min on 4 vCPUs (Intel Xeon).", "r²SCAN+rVV10 single point with independent-particle optics (16 atoms, 48 k-points, 1 k-point for the optics, 28 empty bands): 80 s on 4 vCPUs (Intel Xeon).", "Together these used 34 vCPU-minutes."]}}